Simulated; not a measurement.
{"formula": "GeO2", "space_group": "Fddd", "property": "effective masses", "method": {"name": "r²SCAN without spin–orbit coupling or phonons, as the bare bands' conductivity masses, averaged over each edge's carriers at 300 K", "program": "The DFT code and BoltzTraP2 26.3.1", "known_error": "We have no test on bands as narrow as its holes', whose masses depend strongly on the functional, and whose real carriers often hop as small polarons, while in our tests the electrons' masses of 12 semiconductors were 8% off HSE06's."}, "notes": ["A carrier's mass is the harmonic mean over directions.", "The distance to the next band is the least at one k-point, among the states within 0.1 eV of the edge.", "The remaining notes are on the crystal's structure and ground state.", "The gap in r²SCAN is typically 20 to 30% too narrow, by our tests."], "values": {"electron_mass_mₑ": 0.42, "electron_masses_by_direction_mₑ": {"along c": 0.41, "along a": 0.42, "along b": 0.43}, "electron_density_of_states_mass_mₑ": 0.41, "effective_density_of_conduction_states_at_300_K_per_cm3": 6.6e+18, "conduction_bottom_at": "Γ", "distance_to_the_next_conduction_band_eV": 2.81, "hole_mass_mₑ": 5.4, "hole_masses_by_direction_mₑ": {"along b": 3.2, "along a": 5.8, "along c": 14}, "hole_density_of_states_mass_mₑ": 5.3, "effective_density_of_valence_states_at_300_K_per_cm3": 3.1e+20, "valence_top_at": "Γ", "distance_to_the_next_valence_band_eV": 0.0}, "structure": {"origin_choice": 2, "cell": {"a": 5.011, "b": 10.126, "c": 15.543}, "sites": [["Ge", "16g", 0.125, 0.125, 0.3126], ["O", "16c", 1, 0, 0], ["O", "16f", 0.125, 0.4465, 0.125]], "relaxed_in": "r²SCAN", "starting_structure": "a calculated one from the Alexandria database"}, "ground_state": {"method": "r²SCAN", "program": "dft", "energy_above_hull_meV_per_atom": 132, "magnetic_order": "none"}, "notes_on_the_results": {"notes": ["The remaining notes are on the crystal's structure and ground state.", "The crystal lies 132 meV per atom above another structure of this formula, one from the Materials Project in space group P4_2/mnm."]}, "run_times": {"this_property": ["r²SCAN single point with band energies, 2 runs (12 atoms, 75 k-points): 11 s (bands at 31 k-points) and 17 s (bands at 57 k-points) on 4 vCPUs (Intel Xeon).", "r²SCAN single point with band energies, 4 runs (12 atoms, 75 k-points): from 10 s (bands at 276 k-points) to 14 s (bands at 320 k-points) on 16 vCPUs (Intel Xeon), summing to 48 s.", "BoltzTraP2, band interpolation and Boltzmann transport (12 atoms, 7 bands, 505 irreducible k-points): 15 s on 4 vCPUs (AMD EPYC).", "Together these used 16 vCPU-minutes."]}}